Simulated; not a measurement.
{"formula": "TbB2", "space_group": "P6/mmm", "property": "orbital make-up of the electronic states", "method": {"name": "r²SCAN, with Löwdin's projections of the states", "program": "our DFT code", "known_error": "In our tests on 61 crystals, our DFT code and VASP agreed within 0.05 eV on a centre and 1 point on a share nine times in ten, but another choice of orbitals often changes a share by 10 to 60% of itself, and typically moves a centre by 0.1 eV, or by 0.3 for an early metal's d and 0.7 for a metal's p."}, "notes": ["Our DFT code projects the states on free atoms' orbitals, made orthogonal by Löwdin's method, and our own script averages over energy, so counts and shares are approximate.", "A shell's centre is the mean energy of the middle 80% of its filled states, over all its element's atoms, and its marks are the means around their 10% and 90% points. Its count includes its share of the bonds, so a formally empty shell has one too.", "Energies are from the Fermi level, and states are counted down to −17 eV. A shell may have gaps between its marks, so its centre is a mean and needn't be a level. Weight in a distant band can pull a mark far out, and the centre too.", "Densities of states are of both spins, and are converged to about 5%, except beside narrow peaks and in dips. Those at the Fermi level are averaged over about 0.1 eV, so beside a steep edge they take in its tail.", "The rest of the states lies in shells that aren't named, such as most elements' outer s, or in no orbital, as between the atoms. Most metals' empty p shells aren't projected on, so their neighbours' counts and shares take in part of that weight.", "The d shell of Tb is wide enough to take in part of the neighbours' states, so its weight in the filled states and at the Fermi level can be too high.", "The remaining notes are on the crystal's structure and ground state.", "Tb is calculated as trivalent, with its 4f electrons held in the core, so their moment and levels are left out. Its PAW file is pslibrary's, regenerated with an added f projector that was set by agreement with VASP."], "values": {"filled_shells": {"Tb 5d": {"electrons_per_atom": 2.0, "centre_eV": -2.77, "lower_mark_eV": -8.3, "upper_mark_eV": -0.3}, "B 2p": {"electrons_per_atom": 2.4, "centre_eV": -2.84, "lower_mark_eV": -7.1, "upper_mark_eV": -0.7}}, "states_at_the_fermi_level_per_eV_per_atom": 0.3, "mean_states_per_eV_per_atom_in_ranges_from_the_fermi_level": {"−1.5 to 0 eV": 0.44, "−0.3 to 0 eV": 0.36, "0 to 0.3 eV": 0.3, "0 to 1.5 eV": 0.2}, "shares_at_the_fermi_level_percent": {"Tb 5d": 62, "B 2p": 35, "the rest": 3}, "states_at_the_fermi_level_per_eV_per_atom_of_its_element": {"Tb 5d": 0.56, "B 2p": 0.16}}, "structure": {"cell": {"a": 3.302, "c": 3.904}, "sites": [["Tb", "1a", 0, 0, 0], ["B", "2d", "1/3", "2/3", 0.5]], "relaxed_in": "r²SCAN", "starting_structure": "a measured one from the Crystallography Open Database"}, "ground_state": {"method": "r²SCAN", "program": "our DFT code", "energy_above_hull_meV_per_atom": 17, "magnetic_order_without_4f_moments": "none"}, "notes_on_the_results": {"notes": ["Within 1.5 eV of the Fermi level the density of states, per eV and atom and averaged over about 0.1 eV, is highest (0.64) at the lower end of that range. Within 1.5 eV of the Fermi level it is lowest (0.077) at the upper end of that range."]}, "run_times": {"this_property": ["Our DFT code, r²SCAN single point with density of states (3 atoms, 1,296 k-points, 8,993-point k-mesh for the density of states): 8 s on 4 vCPUs (AMD EPYC)."]}}